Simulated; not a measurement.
{"formula": "Y2Co15Al2", "space_group": "R-3m", "property": "magnetocrystalline anisotropy and orbital moments", "method": {"name": "r²SCAN with spin–orbit coupling, in the projected form, by second variation, summed by tetrahedra, without the spins' canting", "program": "dft", "known_error": "On 20 ferromagnetic metals in our tests, given their measured structures and orders, it had the measured easy direction for 16 and the anisotropy constant within a factor of two for 10, but another order can reverse its sign. r²SCAN has no unique form for spins that can tilt. On 60 random magnets with small cells, in the DFT code but with smearing, older PAW data and coarser k-meshes, the spin–orbit part in its multicollinear form, which we trust less, differed from the projected form's by a median of 21%, and had the other sign for 6."}, "notes": ["The anisotropy field is 2K/M, the magnetic hardness is √(K/μ₀M²), and the bound on the energy product is for a coercivity as large as that field.", "The anisotropy is for 0 K, and includes the dipolar energy. We haven't tested the orbital moments against measurements.", "An element's sites are numbered as they come in the structure.", "The remaining notes are on the crystal's structure and ground state.", "r²SCAN puts the magnetic metals Cr, Fe and Co too low in energy beside many of their compounds, so one that has been made can seem unstable, most of all where that element is among its competing phases.", "r²SCAN can give a metal moments that are too large, or that the real one lacks, and can choose the wrong order."], "values": {"anisotropy_constant_MJ_per_m3": 0.35, "anisotropy_energy_meV_per_magnetic_atom": 0.035, "easy_axis": "c", "direction_is_clear_of_the_k_point_error": true, "anisotropy_field_T": 0.78, "magnetic_hardness_parameter": 0.59, "bound_on_the_energy_product_kJ_per_m3": 247, "spin_magnetisation_T": 1.11, "orbital_moments_μB": {"spins along c": {"Y": -0.015, "Co1": 0.067, "Co2": 0.087, "Co3": 0.091, "Al": -0.003}, "spins along a": {"Y": -0.017, "Co1": 0.072, "Co2": 0.077, "Co3": 0.088, "Al": -0.003}}}, "structure": {"cell": {"a": 8.317, "c": 12.234}, "sites": [["Y", "6c", 0, 0, 0.353], ["Co", "9d", 0.5, 0, 0.5], ["Co", "18f", 0.2843, 0, 0], ["Co", "18h", 0.1679, 0.8321, 0.1842], ["Al", "6c", 0, 0, 0.1052]], "relaxed_in": "r²SCAN", "starting_structure": "a calculated one from the Alexandria database"}, "ground_state": {"method": "r²SCAN", "program": "dft", "energy_above_hull_meV_per_atom": 44, "magnetic_order": "ferromagnetic"}, "notes_on_the_results": {"notes": ["Spin–orbit coupling is added to the collinear state by second variation. In r²SCAN the spin moments within atomic spheres are Y −0.23, Co1 1.74, Co2 1.83, Co3 1.76, Al −0.07 μB.", "The easy axis is c. Spins at right angles to it, along a, cost 0.0353 meV per magnetic atom more, so K = 0.347 MJ/m³, to within about 0.094 from the k-points and how they are summed.", "In meV per magnetic atom, the energy along a less that along c is made of +0.044 from spin–orbit coupling in second variation with smearing, −0.019 from removing the smearing and +0.010 from the dipolar fields between the atoms (without a sample's shape). Half the change in each element's spin–orbit energy is Y −0.007, Co +0.050, Al +0.000. That splits what two elements cause together equally between them, and would add up to the first part if second order were exact.", "Orbital moments are means over a site's atoms, projected on orthogonalised (Löwdin) atomic orbitals, in second variation, and positive where parallel to the atom's spin.", "The dipolar part is summed over the spin density of the run without spin–orbit coupling. It leaves out each atom's field on itself, taking an atom to be all the points that lie nearest to it. With touching spheres as the atoms, it would be +0.0102 meV per magnetic atom, in place of +0.0103.", "In its projected form, r²SCAN sees the spin density only along the direction that is being tested, so a tilt of the spins away from that direction has no exchange field. Symmetry lets the spins cant when they lie along some of these directions. The projected form leaves out the energy of that canting, which can exceed the whole anisotropy, and reverse its sign.", "The finest k-mesh has 4,725 points. The directions' energies are summed on it by tetrahedra, which have no smearing but converge more slowly with the k-mesh. The density, the spin and orbital moments and the elements' shares have a Gaussian smearing of 0.1 eV. The PAW data and the cutoff, of 561 eV, are the defaults of the DFT code."]}, "run_times": {"this_property": ["r²SCAN single point (19 atoms, 175 k-points, spin-polarised): 34 s on 8 vCPUs (Intel Xeon).", "NumPy and SciPy, dipolar sum over the spin density: 10 s on 8 vCPUs (Intel Xeon).", "r²SCAN single point with force-theorem magnetic anisotropy, continued from the converged state, 2 runs (19 atoms, 175 k-points, spin-polarised): 8.9 min (1,400-point k-mesh for the non-self-consistent bands) and 13 min (4,725-point k-mesh for the non-self-consistent bands) on 8 vCPUs (Intel Xeon).", "Together these used 3.0 vCPU-hours."]}}